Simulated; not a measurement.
{"formula": "ScSbSe3", "space_group": "P2_1/m", "property": "point defect", "of": {"defect": "interstitial H"}, "method": {"name": "HSE06 supercell at one k-point, with the atoms held where r²SCAN+rVV10 left them after a search in PBEsol, and corrected for its size", "program": "VASP 6.6.1, with our DFT code for the band gap and the permittivities, and pydefect 0.10.1 for the correction", "known_error": "Hydrogen's levels were 0.09 eV from measured ones on average in eight semiconductors."}, "notes": ["Charges from +1 to −1 were calculated, in a supercell of 50 atoms whose images lie 10.5 Å apart. There, at one mean-value k-point, away from Γ, VASP relaxed eleven defect structures with PBEsol, and then, with r²SCAN+rVV10, the best at each charge that the defect held. A relaxation stops, often at its first step in the second functional, once it is predicted to gain under 4 meV more in the first or 8 meV in the second, and that gain is counted. One that runs out of steps may have up to 50 meV left. The size correction (after Kumagai and Oba) uses a static permittivity of 8 to 26 by axis.", "Only its likeliest places were calculated, so a lower one may have been missed. Only the nearest neighbours are listed, so longer bonds may be left out.", "The remaining notes are on the crystal's structure and ground state.", "Without spin–orbit coupling, a narrow gap in r²SCAN+rVV10 of a compound of Sb, Te, Hg or Tl can be too wide as well as too narrow."], "caution": "Some of these results are doubtful; see the notes after them.", "values": {"host_band_gap_eV": 1.13, "stable_charges": null, "transition_levels": [{"charges": "+1/-1", "above_valence_band_eV": null, "below_conduction_band_eV": null}]}, "structure": {"cell": {"a": 7.007, "b": 3.888, "c": 9.657, "beta": 89.94}, "sites": [["Sc", "2e", 0.0688, 0.25, 0.326], ["Sb", "2e", 0.4195, 0.25, 0.7017], ["Se", "2e", 0.0876, 0.25, 0.8323], ["Se", "2e", 0.397, 0.25, 0.1587], ["Se", "2e", 0.7772, 0.25, 0.5095]], "relaxed_in": "r²SCAN+rVV10", "starting_structure": "a calculated one from the Alexandria database"}, "ground_state": {"method": "r²SCAN+rVV10", "program": "our DFT code", "energy_above_hull_meV_per_atom": 27, "magnetic_order": "none"}, "notes_on_the_results": {"notes": ["VASP then ran HSE06 on two of the defect's structures and on the perfect cell, with the atoms held. Those are the states that were stable in r²SCAN or might become so, and the hybrid hasn't tested any other charge. The valence-band top is the perfect cell's highest level, moved by r²SCAN's step from its k-point to the true top, and the gap of 1.1 eV is HSE06's by our DFT code. These values leave out spin–orbit coupling, which narrows the ground state's gap by 0.04 eV.", "As the Fermi level rises through the gap, the defect's charge seems to go from +1 to −1. (+1/−1) isn't settled: at a charge of 0, its electron might trap itself in so polar a crystal, and no distortion that would trap it was calculated. Whatever that state's energy, the charges +1 and −1 cross 0.62 eV above the valence-band top and 0.51 eV below the conduction-band bottom, so the donor level is at least that deep. The charge of −1 may not be stable at all, since the state at a charge of 0 may lie lower.", "Counting from the valence-band top, the study from r²SCAN+rVV10's energies, in the same gap, has (+1/−1) at 0.49 eV.", "At a charge of +1, it has 1 Se at 1.48 Å. At a charge of −1, it has 2 Sb at 1.96 to 2.19 Å and 1 Sc at 2.05 Å."]}, "run_times": {"this_property": ["Our DFT code, r²SCAN single point, 2 runs (10 atoms): 7 s (36 k-points) and 13 s (144 k-points) on 4 vCPUs (AMD EPYC).", "Our DFT code, r²SCAN single point with band energies (10 atoms, 96 k-points, bands at 139 k-points): 12 s on 16 vCPUs (AMD EPYC).", "Our DFT code, r²SCAN single point with band energies, 2 runs (10 atoms): 13 s (72 k-points, bands at 4 k-points) and 18 s (96 k-points, bands at 40 k-points) on 4 vCPUs (AMD EPYC).", "Our DFT code, HSE06 single point with band energies (10 atoms, 72 k-points, bands at 2 k-points): 2.9 min on 16 vCPUs (AMD EPYC).", "Our DFT code, r²SCAN DFPT Γ-point phonons, permittivity and Born charges with their ground state (10 atoms, 96 k-points, further k-points of its own for the field's response): 82 s on 16 vCPUs (AMD EPYC).", "pydefect, finite-size charge corrections, 17 runs: 2 to 3 s each on 4 vCPUs, summing to 46 s.", "Its runs, timed or not, include those on the perfect crystal, and the semilocal search for the defect's structures."]}}